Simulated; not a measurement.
{"formula": "SrCl2", "space_group": "Fm-3m", "property": "the elastic constants, and the bulk, shear and Young's moduli", "method": {"name": "small strains, starting from the crystal as relaxed in optB88-vdW", "program": "VASP 6.6.1", "run_in": "optB88-vdW", "as_run": ["VASP strained the relaxed crystal, in optB88-vdW."], "in_general": "The cell is strained slightly along each independent direction, its atoms are relaxed, and the elastic constants are read from the stresses, in the ground state's own method and magnetic order. The moduli are Hill's means for a dense polycrystal at 0 K. They say how a perfect crystal gives at first, and nothing of when it yields or breaks. Our DFT code, VASP or ABINIT gives the forces and stresses, and our own scripts fit the constants to them. Outside our DFT code they also relax the atoms, and they correct VASP's stress for its cutoff."}, "notes": ["VASP strained the relaxed crystal, in optB88-vdW."], "values": {"bulk_modulus_in_GPa": 39, "shear_modulus_in_GPa": 14, "Young's_modulus_in_GPa": 38}, "structure": {"cell": {"a": 6.969}, "sites": [["Sr", "4a", 0, 0, 0], ["Cl", "8c", 0.25, 0.25, 0.25]], "relaxed_in": "optB88-vdW", "starting_structure": "a measured one from the Crystallography Open Database"}, "notes_on_the_results": {"notes": ["Elastic constants in GPa (atoms relaxed under strains of about 1%): C₁₁ = 74.2, C₁₂ = 20.7, C₄₄ = 9.2.", "A polycrystal, by Hill's mean: bulk modulus 38.6 GPa, shear modulus 14.3 GPa, Young's modulus 38.3 GPa, Poisson's ratio 0.33."]}, "run_times": {"this_calculation": ["The learned potential PET-OMat, finite-difference Hessian to precondition DFT's relaxation, 2 runs (3 atoms): 11 to 12 s each on 4 vCPUs (AMD EPYC).", "VASP, optB88-vdW relaxation in a fixed cell for the elastic constants, 2 runs (3 atoms, 6×6×6 k-mesh, 2 steps): 43 to 48 s each on 16 vCPUs.", "Together these used 26 vCPU-minutes."]}}